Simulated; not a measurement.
{"formula": "Ti(HPO4)2·H2O", "space_group": "P2_1/c", "property": "effective masses", "method": {"name": "r²SCAN+rVV10 without spin–orbit coupling or phonons, as the bare bands' conductivity masses, averaged over each edge's carriers at 300 K", "program": "The DFT code and BoltzTraP2 26.3.1"}, "notes": ["The layers lie in the ab plane.", "A carrier's mass is the harmonic mean over directions.", "The distance to the next band is the least at one k-point, among the states within 0.1 eV of the edge.", "Values are capped at 50 mₑ. A heavier mass is only rough, and the interpolation's noise can make it far too light.", "Coordinates of k are in the reciprocal axes of the conventional cell.", "The remaining notes are on the crystal's structure and ground state.", "In a wide-gap oxide of Ti, V, Nb, Ta, Mo or W, the gap in r²SCAN+rVV10 is typically 0 to 15% below the measured edge of absorption, by our tests."], "caution": "Some of these results are doubtful; see the notes after them.", "structure": {"cell": {"a": 8.559, "b": 4.951, "c": 15.854, "beta": 110.56}, "sites": [["Ti", "4e", 0.2414, 0.2541, 0.4889], ["H", "4e", 0.1564, 0.0685, 0.737], ["H", "4e", 0.1986, 0.6028, 0.7528], ["H", "4e", 0.3082, 0.7174, 0.3311], ["H", "4e", 0.4218, 0.7378, 0.2283], ["P", "4e", 0.0011, 0.754, 0.3891], ["P", "4e", 0.4698, 0.7411, 0.102], ["O", "4e", 0.0548, 0.0392, 0.9088], ["O", "4e", 0.0944, 0.2403, 0.7155], ["O", "4e", 0.1184, 0.1547, 0.5646], ["O", "4e", 0.1524, 0.5583, 0.9128], ["O", "4e", 0.2615, 0.7285, 0.2658], ["O", "4e", 0.3198, 0.5742, 0.5598], ["O", "4e", 0.375, 0.1555, 0.9144], ["O", "4e", 0.4294, 0.0484, 0.5675], ["O", "4e", 0.4826, 0.2535, 0.7938]], "relaxed_in": "r²SCAN+rVV10", "starting_structure": "a measured one from the Crystallography Open Database"}, "values": {"electron_mass_mₑ": 6.9, "electron_masses_by_direction_mₑ": {"along a": 3.9, "along b": 5.7, "normal to the ab plane": "over 50"}, "electron_mass_within_layers_mₑ": 4.6, "electron_density_of_states_mass_mₑ": 12, "effective_density_of_conduction_states_at_300_K_per_cm3": 1.1e+21, "conduction_bottom_at": "zone-boundary point k = (0.5, 0.5, 0)", "distance_to_the_next_conduction_band_eV": 0.0, "hole_mass_mₑ": 8.8, "hole_masses_by_direction_mₑ": {"along b": 3.4, "at 3° from a": 32, "at 3° from the normal to the ab plane": "over 50"}, "hole_mass_within_layers_mₑ": 6.1, "hole_density_of_states_mass_mₑ": 9.2, "effective_density_of_valence_states_at_300_K_per_cm3": 7e+20, "valence_top_at": "Γ", "distance_to_the_next_valence_band_eV": 0.0}, "ground_state": {"method": "r²SCAN+rVV10", "program": "dft", "energy_above_hull_meV_per_atom": 0, "magnetic_order": "none"}, "notes_on_the_results": {"notes": ["Electrons, whose edge lies at the zone-boundary point k = (0.5, 0.5, 0): 3.90 mₑ along a, 5.67 along b and over 350 normal to the ab plane, with a harmonic mean of 6.88. Within the layers the mass runs from 3.90 mₑ along a to 5.67 along b, with a harmonic mean of 4.62. Their density-of-states mass, with all bands and valleys, is 12.2 mₑ. Two bands meet at the edge, to within 5 meV.", "Holes, whose edge lies at Γ: 3.40 mₑ along b, 31.7 at 3° from a and 66 at 3° from the normal to the ab plane, with a harmonic mean of 8.79. Within the layers the mass runs from 3.40 mₑ along b to 31.8 along a, with a harmonic mean of 6.14. Their density-of-states mass, with all bands and valleys, is 9.18 mₑ. At the edge's own wavevector, the next band lies 0.01 eV lower. Among the states within 0.1 eV of the edge, that vertical distance falls to zero."], "on_the_method": {"known_error": "We have no test on bands as narrow as its electrons' and holes', whose masses depend strongly on the functional, and whose real carriers often hop as small polarons."}}, "run_times": {"this_property": ["r²SCAN+rVV10 single point with band energies, 6 runs (64 atoms, 18 k-points): from 11 s (bands at 1 k-point) to 2.1 min (bands at 320 k-points) on 16 vCPUs (AMD EPYC), summing to 6.4 min.", "BoltzTraP2, band interpolation and Boltzmann transport (64 atoms, 28 bands, 212 irreducible k-points): 10 s on 4 vCPUs (AMD EPYC).", "Together these used 1.7 vCPU-hours."]}}